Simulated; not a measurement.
{"material": "amorphous B₀.₇Hf₀.₃O₁N₀.₄₃ on GaN", "family": "amorphous insulators on GaN and silicon carbide", "design": {"channel": "GaN", "host": "B", "guest": "Hf", "share": 0.3, "nitrogen": 0.3}, "what": "one cell of amorphous B₀.₇Hf₀.₃O₁N₀.₄₃", "formula": "Hf15B35N21O51", "method": "Quenched from the melt with the learned potential PET-MAD, which also gave the vibrations, and relaxed with its cell in r²SCAN (our DFT code). The gap with vibrations is from one snapshot, so its difference from the gap at rest is noisy. A gap is at Γ. It passes over one filled level for every 20 anions, and up to as many empty ones that are spread over fewer than ten atoms. The optical permittivity is from r²SCAN in VASP.", "check_against_measurements": {"summary": "Barriers for holes were compared with 18 photoemission values from three groups, mostly of simple oxides on GaN. A change of insulator within one group's values was 0.63 eV off, against 1.03 eV for predicting no change, but among the metal oxides alone it was hardly better than predicting no change. Barriers for electrons failed the same check (1.6 eV off, no better than no change), and oxynitrides, the interface's own dipole and the other properties are unchecked.", "properties": {"barrier for holes": {"bar": "missed, with an error in a change of 0.63 eV, where 0.5 was allowed and predicting no change gives 1.03", "least_change_taken_as_resolved": "0.65 eV"}}, "failed": {"barrier for electrons": "an error in a change of 1.63 eV, against a bar of 0.50 and 1.60 for predicting no change"}}, "known_limit": "Against 12 measured cases on GaN and SiC, ten of this method's conduction edges were within about 0.8 eV, as often high as low. MgO's was about 3 eV too low, and that of an oxide of Al and Ti 1.5 eV too high. So a change in the barrier for electrons between insulators was no better than predicting none.", "caveats": ["By our own rule, a cell is partly crystallised if its cations' strongest Bragg peak is over half a perfect crystal's. Glassy ones have 0.15 to 0.4 of it, and some lie between.", "The hybrid's gaps of these glasses can miss those of real films by about 2 eV either way. Silica's is 9.9 eV against a measured 8.9 (Afanas'ev and Stesmans, 2000), and MgO's barriers on GaN are 2.3 eV for holes and 0.1 for electrons, against a measured 1.2 and 2.8 (Supardan and colleagues, 2019)."], "quench_ps": 14.4, "partly_crystallised": false, "density_g_cm3": 4.825, "optical_permittivity_zz": 3.384, "gap_ev": {"r2scan": 3.858, "hse06": 4.84, "dielectric_dependent_pbe0": 6.016, "dielectric_dependent_pbe0_with_vibrations": 6.112}, "cations": {"B": {"anions_around": 3.0, "median_bond_angstrom": 1.409}, "Hf": {"anions_around": 6.267, "median_bond_angstrom": 2.141}}, "largest_force_left_ev_angstrom": 0.033, "structure_from_learned_potential": {"lattice_angstrom": [[11.326, 0.0, 0.0], [0.0, 11.326, 0.0], [0.0, 0.0, 11.326]], "sites_fractional": [["Hf", 0.0779, 0.7641, 0.8855], ["O", 0.2993, 0.7994, 0.2252], ["N", 0.1531, 0.6276, 0.3313], ["O", 0.4406, 0.6598, 0.5367], ["B", 0.8669, 0.3764, 0.0687], ["O", 0.4844, 0.9012, 0.8018], ["O", 0.7081, 0.0159, 0.5114], ["B", 0.4094, 0.7734, 0.5143], ["B", 0.4652, 0.176, 0.8857], ["Hf", 0.9064, 0.2525, 0.4804], ["O", 0.7207, 0.2131, 0.8024], ["O", 0.2848, 0.0175, 0.8183], ["O", 0.4072, 0.8209, 0.4033], ["B", 0.1569, 0.2273, 0.6451], ["O", 0.1296, 0.7822, 0.0645], ["B", 0.9904, 0.0416, 0.2878], ["N", 0.9624, 0.0825, 0.4065], ["Hf", 0.5536, 0.9819, 0.0841], ["N", 0.7221, 0.2238, 0.4651], ["B", 0.1702, 0.5979, 0.453], ["O", 0.3923, 0.1863, 0.2401], ["N", 0.8887, 0.4558, 0.523], ["O", 0.5791, 0.8435, 0.9839], ["B", 0.2794, 0.4871, 0.6099], ["O", 0.2103, 0.5685, 0.1309], ["N", 0.7871, 0.7553, 0.4571], ["B", 0.6856, 0.3266, 0.217], ["O", 0.02, 0.823, 0.423], ["O", 0.7986, 0.9146, 0.2936], ["N", 0.2563, 0.1437, 0.6357], ["B", 0.3504, 0.9937, 0.9229], ["B", 0.9447, 0.0575, 0.7319], ["O", 0.0369, 0.9301, 0.8823], ["O", 0.4587, 0.6372, 0.0344], ["B", 0.2636, 0.4016, 0.4], ["B", 0.7218, 0.669, 0.5141], ["O", 0.9515, 0.3739, 0.3388], ["N", 0.4318, 0.0832, 0.9715], ["B", 0.2474, 0.8576, 0.6415], ["O", 0.2877, 0.0837, 0.3813], ["Hf", 0.8046, 0.7253, 0.2728], ["Hf", 0.5474, 0.5278, 0.5956], ["N", 0.6604, 0.389, 0.33], ["O", 0.5813, 0.8387, 0.6315], ["B", 0.6464, 0.3225, 0.4389], ["N", 0.6644, 0.003, 0.8696], ["Hf", 0.301, 0.7365, 0.0526], ["O", 0.9499, 0.7464, 0.1954], ["B", 0.9013, 0.4702, 0.4051], ["O", 0.594, 0.4924, 0.0099], ["B", 0.0528, 0.0459, 0.9], ["B", 0.8643, 0.5885, 0.8219], ["O", 0.3804, 0.4221, 0.632], ["O", 0.2557, 0.2552, 0.0441], ["O", 0.3028, 0.4595, 0.886], ["N", 0.6826, 0.6537, 0.6325], ["B", 0.8873, 0.4228, 0.6408], ["B", 0.3343, 0.1882, 0.3423], ["O", 0.2352, 0.6533, 0.9028], ["O", 0.7617, 0.5686, 0.8873], ["O", 0.0823, 0.2168, 0.5464], ["N", 0.2309, 0.4894, 0.4908], ["O", 0.9126, 0.0567, 0.194], ["O", 0.5634, 0.3628, 0.519], ["B", 0.6534, 0.1222, 0.5075], ["Hf", 0.1459, 0.0599, 0.4721], ["O", 0.0655, 0.278, 0.9946], ["N", 0.9866, 0.125, 0.8207], ["O", 0.4805, 0.9033, 0.2211], ["Hf", 0.1832, 0.4297, 0.0138], ["Hf", 0.664, 0.3758, 0.8775], ["O", 0.8426, 0.3533, 0.9534], ["B", 0.887, 0.427, 0.2293], ["B", 0.2623, 0.5559, 0.829], ["B", 0.8051, 0.0027, 0.2068], ["N", 0.7986, 0.3498, 0.1709], ["O", 0.6602, 0.779, 0.8135], ["O", 0.9128, 0.9983, 0.643], ["N", 0.5252, 0.2738, 0.9267], ["Hf", 0.1035, 0.7955, 0.2482], ["O", 0.1923, 0.7794, 0.7275], ["O", 0.1349, 0.0829, 0.9845], ["B", 0.4809, 0.5169, 0.0496], ["B", 0.5997, 0.8915, 0.86], ["O", 0.5363, 0.133, 0.537], ["B", 0.3143, 0.1067, 0.7438], ["Hf", 0.4409, 0.2648, 0.0922], ["O", 0.6017, 0.2625, 0.164], ["N", 0.3721, 0.8508, 0.6181], ["O", 0.9579, 0.4447, 0.123], ["Hf", 0.4147, 0.2513, 0.5752], ["O", 0.6674, 0.5697, 0.4441], ["N", 0.2404, 0.5675, 0.7027], ["N", 0.3228, 0.2914, 0.4231], ["O", 0.0947, 0.98, 0.2757], ["N", 0.9425, 0.68, 0.8332], ["O", 0.8984, 0.3008, 0.6607], ["O", 0.2329, 0.4303, 0.2841], ["N", 0.141, 0.6852, 0.5433], ["B", 0.1865, 0.6721, 0.6596], ["B", 0.3977, 0.8434, 0.2857], ["B", 0.7154, 0.4974, 0.3572], ["B", 0.1535, 0.198, 0.0103], ["N", 0.8335, 0.532, 0.3095], ["O", 0.7096, 0.0268, 0.1408], ["O", 0.3346, 0.8907, 0.9823], ["O", 0.1367, 0.3042, 0.7312], ["N", 0.1612, 0.9033, 0.5611], ["O", 0.8846, 0.4806, 0.7479], ["O", 0.6988, 0.6959, 0.1383], ["B", 0.6485, 0.7571, 0.6928], ["B", 0.1015, 0.8038, 0.5094], ["O", 0.4159, 0.173, 0.7687], ["O", 0.4091, 0.4389, 0.1012], ["B", 0.1977, 0.5429, 0.2506], ["Hf", 0.9884, 0.3274, 0.8319], ["B", 0.6929, 0.1074, 0.833], ["B", 0.4765, 0.8689, 0.6874], ["Hf", 0.8474, 0.9264, 0.4745], ["Hf", 0.6462, 0.6694, 0.9787], ["O", 0.0687, 0.4698, 0.8955], ["O", 0.5915, 0.4559, 0.7469]]}, "structure_after_r2scan": {"lattice_angstrom": [[11.46, -0.233, -0.261], [-0.233, 11.102, -0.291], [-0.261, -0.291, 11.286]], "sites_fractional": [["Hf", 0.0835, 0.7622, 0.8805], ["O", 0.3105, 0.8159, 0.2261], ["N", 0.1616, 0.6325, 0.3208], ["O", 0.4373, 0.6609, 0.5269], ["B", 0.8526, 0.3623, 0.0751], ["O", 0.477, 0.9023, 0.807], ["O", 0.7183, 0.0164, 0.5156], ["B", 0.4154, 0.7784, 0.5076], ["B", 0.4764, 0.1805, 0.888], ["Hf", 0.9062, 0.2442, 0.4849], ["O", 0.7047, 0.2211, 0.7848], ["O", 0.2815, 0.0296, 0.8194], ["O", 0.4334, 0.8291, 0.4013], ["B", 0.1545, 0.2326, 0.6604], ["O", 0.1376, 0.7799, 0.0627], ["B", 0.0081, 0.0336, 0.2992], ["N", 0.9714, 0.0775, 0.4131], ["Hf", 0.5723, 0.0114, 0.0986], ["N", 0.7185, 0.2218, 0.4618], ["B", 0.17, 0.5999, 0.4417], ["O", 0.364, 0.1772, 0.2268], ["N", 0.883, 0.451, 0.5331], ["O", 0.574, 0.859, 0.9917], ["B", 0.277, 0.4863, 0.5955], ["O", 0.2271, 0.5759, 0.1236], ["N", 0.7867, 0.7476, 0.4579], ["B", 0.6765, 0.2921, 0.2161], ["O", 0.0141, 0.8142, 0.4133], ["O", 0.8109, 0.9048, 0.2959], ["N", 0.2551, 0.1556, 0.644], ["B", 0.3496, 0.0025, 0.9221], ["B", 0.9371, 0.0461, 0.7476], ["O", 0.0317, 0.9264, 0.8841], ["O", 0.4611, 0.6462, 0.0371], ["B", 0.2557, 0.4024, 0.384], ["B", 0.715, 0.6672, 0.5136], ["O", 0.9417, 0.3647, 0.3468], ["N", 0.4366, 0.0919, 0.9733], ["B", 0.2479, 0.8631, 0.6359], ["O", 0.3263, 0.0875, 0.4134], ["Hf", 0.8221, 0.7142, 0.2749], ["Hf", 0.5382, 0.5259, 0.5872], ["N", 0.6445, 0.3702, 0.3199], ["O", 0.5758, 0.8481, 0.6363], ["B", 0.6371, 0.3115, 0.4329], ["N", 0.6575, 0.0181, 0.8786], ["Hf", 0.3114, 0.7488, 0.0525], ["O", 0.9586, 0.7384, 0.1874], ["B", 0.8899, 0.46, 0.4145], ["O", 0.595, 0.5062, 0.0052], ["B", 0.0431, 0.0449, 0.9126], ["B", 0.8575, 0.5912, 0.8237], ["O", 0.3728, 0.4174, 0.6156], ["O", 0.2628, 0.2619, 0.0237], ["O", 0.3109, 0.4619, 0.867], ["N", 0.6745, 0.662, 0.6302], ["B", 0.8777, 0.4152, 0.6481], ["B", 0.3306, 0.1851, 0.3378], ["O", 0.2411, 0.654, 0.8971], ["O", 0.7615, 0.5822, 0.8946], ["O", 0.0849, 0.2285, 0.5552], ["N", 0.2249, 0.4899, 0.4765], ["O", 0.9402, 0.0298, 0.1958], ["O", 0.5538, 0.3539, 0.5086], ["B", 0.6556, 0.1184, 0.5092], ["Hf", 0.1613, 0.0727, 0.4773], ["O", 0.07, 0.2901, 0.0061], ["N", 0.9706, 0.1217, 0.8409], ["O", 0.4931, 0.9245, 0.224], ["Hf", 0.2002, 0.4386, 0.9964], ["Hf", 0.6626, 0.3887, 0.8704], ["O", 0.8333, 0.347, 0.9561], ["B", 0.871, 0.4115, 0.2368], ["B", 0.2693, 0.5599, 0.8161], ["B", 0.8278, 0.9848, 0.2064], ["N", 0.7857, 0.3218, 0.1714], ["O", 0.6526, 0.7883, 0.8188], ["O", 0.9141, 0.9837, 0.6522], ["N", 0.5354, 0.2835, 0.9381], ["Hf", 0.1129, 0.7965, 0.2428], ["O", 0.1961, 0.7853, 0.7228], ["O", 0.1282, 0.0868, 0.9973], ["B", 0.4862, 0.5252, 0.0483], ["B", 0.5919, 0.9013, 0.8693], ["O", 0.5413, 0.1239, 0.5381], ["B", 0.3185, 0.1163, 0.7477], ["Hf", 0.4342, 0.2615, 0.0915], ["O", 0.594, 0.2033, 0.1709], ["N", 0.3698, 0.8552, 0.6117], ["O", 0.9369, 0.4391, 0.1364], ["Hf", 0.41, 0.2357, 0.5579], ["O", 0.6579, 0.5584, 0.4427], ["N", 0.242, 0.5699, 0.6906], ["N", 0.3051, 0.2908, 0.4111], ["O", 0.1196, 0.9869, 0.2976], ["N", 0.9436, 0.6792, 0.8209], ["O", 0.8968, 0.2922, 0.6649], ["O", 0.2325, 0.4307, 0.2665], ["N", 0.1391, 0.686, 0.5344], ["B", 0.1874, 0.6748, 0.6511], ["B", 0.4143, 0.8605, 0.2876], ["B", 0.7018, 0.4846, 0.3541], ["B", 0.1527, 0.2063, 0.012], ["N", 0.821, 0.5165, 0.3165], ["O", 0.7395, 0.0132, 0.1351], ["O", 0.3242, 0.9001, 0.9767], ["O", 0.1287, 0.2922, 0.7596], ["N", 0.1604, 0.91, 0.5567], ["O", 0.8622, 0.4712, 0.7582], ["O", 0.7062, 0.704, 0.143], ["B", 0.642, 0.7664, 0.6953], ["B", 0.0977, 0.8046, 0.5021], ["O", 0.4283, 0.1731, 0.7675], ["O", 0.4208, 0.4426, 0.1003], ["B", 0.2064, 0.5474, 0.2393], ["Hf", 0.9771, 0.3256, 0.8438], ["B", 0.6825, 0.118, 0.8283], ["B", 0.4719, 0.8743, 0.6891], ["Hf", 0.8506, 0.9221, 0.4798], ["Hf", 0.6452, 0.686, 0.9825], ["O", 0.0667, 0.4775, 0.8993], ["O", 0.5815, 0.4626, 0.7413]]}, "run_times": ["r²SCAN and HSE06 on the channel's crystal in our DFT code (4 atoms): 11 s on 16 vCPUs (Intel Xeon).", "melt, quench and vibrations of the glass with PET-MAD, 6 runs (122 atoms): 2,668 to 2,915 s each on 4 vCPUs (AMD EPYC).", "r²SCAN relaxation of the glass in our DFT code, 6 runs (122 atoms): 206 to 900 s each on 16 vCPUs (AMD EPYC).", "levels of the glass in our DFT code, once with HSE06 and twice with dielectric-dependent PBE0, 6 runs (122 atoms): 377 to 585 s each on 16 vCPUs (AMD EPYC, Intel Xeon).", "melt and quench of the insulator on the channel with PET-MAD, 10 runs (305 atoms): 1,310 to 2,922 s each on 16 vCPUs (AMD EPYC).", "r²SCAN relaxation of the stack in our DFT code, 10 runs (395 atoms): 509 to 1,805 s each on 16 vCPUs (Intel Xeon)."]}